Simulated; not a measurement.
{"fragment": "SiH2", "formula": "SiH2", "face": "tetragonal WSi₂(112)", "about": "Part of a network of reactions for the thermal atomic layer deposition of WSi2 on itself. The slab was cut from the crystal at rev-vdW-DF2's lattice (a = 3.226, c = 7.858 Å), and is 8.4 Å thick, with its lowest 57% of atoms held and Si outermost. In rev-vdW-DF2 it had the lowest surface energy of 19 endings of 9 low-index faces that aren't polar, each in its smallest cell, at chemical potentials midway between those of the film's equilibria with its two neighbouring solids. In rev-vdW-DF2's tests of this slab with Cl, CO and an adatom, a finer k-mesh than the energies' moved an energy of adsorption by up to 0.005 eV (0.3%), a wider cell (where the site was the same) by 0.04 eV (2.4%), and more held layers by 0.09 eV (5.5%), where the percentages are of those energies' mean size. Its outer atoms shift off their symmetric places, in patterns that lie within 0.02 eV a cell of one another. The film is taken to be this form of the crystal, though it may grow in another, or be amorphous.", "method": "Plane-wave PAW DFT. rev-vdW-DF2 made the structures and vibrations, from starts that learned potentials proposed, and r²SCAN+rVV10, optB88-vdW and RPBE are single points on those structures. optB88-vdW is close kin to rev-vdW-DF2, so their agreement shows little, and RPBE has no dispersion, so it binds large fragments too weakly. A star marks what is adsorbed. Each fragment is alone in its cell on a clean face, where a film that grows is crowded and rough. Energies are electronic, with no zero-point energy unless they say so. The slab is W24Si60, with its lowest 48 atoms held, in a cell of 1.24 nm² by 25 Å, with a dipole correction. Its k-mesh is 2×2 shifted for structures and 3×3 for energies, which are extrapolated from a Gaussian smearing of 0.2 eV. Each energy had a search for lower electronic states. rev-vdW-DF2's also tested for a magnet, and the other methods have spin only where it found one. Free molecules and solids were relaxed in rev-vdW-DF2 too, in cells and meshes of their own, and each method has one cutoff for them and the slab. Atoms count as bonded within 1.22 times the sum of their covalent radii plus 0.1 Å, and hollows of different stacking aren't told apart. Wavenumbers are with the slab held still, so by the reduced mass the stretch of a bond to one of its atoms is too low, by up to about half where that atom is much the lighter.", "search": "The learned potential PET-MAD relaxed 32 starts, which were made by docking it at random sites. It then tried 16 changes to the lowest. Another learned potential relaxed 96 more starts. DFT relaxed 5 of the proposed structures.", "known_errors": ["Against 9 binding energies of H, O and small molecules on Ru, Rh and Ir, derived from measurements, the mean absolute error was 0.33 eV (29% of the mean size) in rev-vdW-DF2, 0.49 (43%) in r²SCAN+rVV10, 0.33 (29%) in optB88-vdW and 0.29 (25%) in RPBE. In rev-vdW-DF2, all of them were too strong. RPBE's error is mostly that of NH₃ and two alkanes, which it binds too weakly or not at all. In rev-vdW-DF2, 7 differences between them of over 0.2 eV (0.61 on average) were 25% off, and 100% had the right sign. So rev-vdW-DF2 missed our pass mark (0.2 eV and 25%, with differences under 50% off and 85% right in sign). Trends between faces are barely tested. No measured case had a halogen, a precursor or a large ligand, or was on Mo or a compound.", "A random 75 early fragments were searched again, about three times as hard and from another seed. In rev-vdW-DF2 that found a state over 0.1 eV lower (3% of a mean formation energy) in 6 of them, by at most 0.8 eV. The larger ones among them had had about 50 to 65 starts on PET-MAD, where later ones have 112."], "formation_energy_eV": {"reaction": "SiH4(g) → SiH2* + H2(g)", "rev-vdW-DF2": -0.67, "r²SCAN+rVV10": -0.78, "optB88-vdW": -0.6, "RPBE": -0.29, "range": "0.49 eV, 84% of their mean size (0.18 eV without RPBE)", "signs": "agree"}, "in_rev-vdW-DF2": {"bonded": "Si to 1 Si and 1 W", "bonds_to_the_slab_Å": {"Si1–Si(s)": [2.27], "Si1–W(s)": [2.61]}, "own_bonds_Å": {"Si1–H2": 1.5, "Si1–H3": 1.5}, "bader_charge_e": 0.19, "bader_charges_e": {"Si1": 1.47, "H2": -0.64, "H3": -0.64}, "work_function_eV": {"clean": 4.63, "with_it": 4.63}, "d_band_centre_of_the_bonded_atoms_when_clean_eV": -0.31, "largest_move_of_a_slab_atom_Å": 0.23, "wavenumbers_cm-1": "71 206 335 447 521 540 900 2107 2128", "poses_and_their_eV_above_it_on_the_structures_mesh": [["Si to 1 Si and 1 W", 0.0], ["Si to 1 Si and 1 W", 0.02], ["Si to 2 Si and 1 W", 0.17], ["Si to 2 Si", 0.22]], "structure_Å": "Si1 0.00 0.00 1.39; H2 -0.95 0.88 2.14; H3 1.06 -0.51 2.31; W(s) 0.45 0.34 -1.16; Si(s) -1.00 -1.58 0.10"}, "run_times": ["a search for a fragment's poses with the learned potential PET-MAD (87 atoms): 137 s on 16 vCPUs (AMD EPYC).", "relaxations with a learned potential, and not DFT (87 atoms): 6 s on one shared H100.", "rev-vdW-DF2 relaxation of a slab, 6 runs (84 to 87 atoms): 26 to 165 s each on 16 vCPUs (AMD EPYC).", "rev-vdW-DF2 single point on a slab, with a search for lower electronic states, 3 runs (84 to 87 atoms): 16 to 276 s each on 16 vCPUs (AMD EPYC).", "r²SCAN+rVV10 single point on a slab, with a search for lower electronic states, 2 runs (84 to 87 atoms): 82 to 154 s each on 16 vCPUs (AMD EPYC).", "optB88-vdW single point on a slab, with a search for lower electronic states, 2 runs (84 to 87 atoms): 29 to 40 s each on 16 vCPUs (AMD EPYC).", "RPBE single point on a slab, with a search for lower electronic states, 2 runs (84 to 87 atoms): 19 to 35 s each on 16 vCPUs (AMD EPYC).", "rev-vdW-DF2 force constants of an adsorbate by finite differences in the DFT code (87 atoms): 215 s on 16 vCPUs (AMD EPYC)."]}